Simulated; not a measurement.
{"formula": "LaScMnGe2", "space_group": "I-4m2", "property": "magnetocrystalline anisotropy and orbital moments", "method": {"name": "r²SCAN with spin–orbit coupling, in the projected form, by second variation, summed by tetrahedra", "program": "dft", "known_error": "On 20 ferromagnetic metals in our tests, given their measured structures and orders, it had the measured easy direction for 16 and the anisotropy constant within a factor of two for 10, but another order can reverse its sign. r²SCAN has no unique form for spins that can tilt. On 60 random magnets with small cells, in the DFT code but with smearing, older PAW data and coarser k-meshes, the spin–orbit part in its multicollinear form, which we trust less, differed from the projected form's by a median of 21%, and had the other sign for 6. In the projected form, second variation came within 10% of self-consistent runs for 56 of the 58 of those that had both."}, "notes": ["The anisotropy is for 0 K, and includes the dipolar energy. We haven't tested the orbital moments against measurements.", "The remaining notes are on the crystal's structure and ground state.", "r²SCAN can give a metal moments that are too large, or that the real one lacks, and can choose the wrong order."], "values": {"anisotropy_constant_MJ_per_m3": 0.036, "anisotropy_energy_meV_per_magnetic_atom": 0.024, "easy_axis": "c", "direction_is_clear_of_the_k_point_error": true, "orbital_moments_μB": {"spins along c": {"Mn": 0.009}, "spins along a": {"Mn": 0.01}}}, "structure": {"cell": {"a": 4.31, "c": 11.728}, "sites": [["La", "2a", 0, 0, 0], ["Sc", "2c", 0, 0.5, 0.25], ["Mn", "2d", 0, 0.5, 0.75], ["Ge", "4e", 0, 0, 0.3886]], "relaxed_in": "r²SCAN", "starting_structure": "a calculated one from the Alexandria database"}, "ground_state": {"method": "r²SCAN", "program": "dft", "energy_above_hull_meV_per_atom": 33, "magnetic_order": "antiferromagnetic"}, "notes_on_the_results": {"notes": ["In the calculated order, spins are parallel out to 6.10 Å, and opposed in all of the Mn–Mn pairs at 6.61 Å and in none at 8.62 Å. The real crystal's pattern can be another.", "Spin–orbit coupling is added to the collinear state by second variation. In r²SCAN the spin moments within atomic spheres are Mn ±3.99 μB.", "The easy axis is c. Spins at right angles to it, along a, cost 0.0244 meV per magnetic atom more, so K = 0.0360 MJ/m³, to within about 0.0031 from the k-points and how they are summed.", "In meV per magnetic atom, the energy along a less that along c is made of +0.092 from spin–orbit coupling in second variation with smearing, +0.003 from removing the smearing and −0.071 from the dipolar fields between the atoms (without a sample's shape). Half the change in each element's spin–orbit energy is La +0.053, Sc −0.012, Mn +0.031, Ge +0.021. That splits what two elements cause together equally between them, and would add up to the first part if second order were exact.", "Orbital moments are means over a site's atoms, projected on orthogonalised (Löwdin) atomic orbitals, in second variation, and positive where parallel to the atom's spin.", "The dipolar part is summed over the spin density of the run without spin–orbit coupling. It leaves out each atom's field on itself, taking an atom to be all the points that lie nearest to it. With touching spheres as the atoms, it would be −0.070 meV per magnetic atom, in place of −0.071.", "In its projected form, r²SCAN sees the spin density only along the direction that is being tested, so a tilt of the spins away from that direction has no exchange field.", "The finest k-mesh has 1,728 points. The directions' energies are summed on it by tetrahedra, which have no smearing but converge more slowly with the k-mesh. The density, the spin and orbital moments and the elements' shares have a Gaussian smearing of 0.1 eV. The PAW data and the cutoff, of 528 eV, are the defaults of the DFT code."]}, "run_times": {"this_property": ["r²SCAN single point (10 atoms, 216 k-points, spin-polarised): 30 s on 4 vCPUs (Intel Xeon).", "NumPy and SciPy, dipolar sum over the spin density: 5 s on 4 vCPUs (Intel Xeon).", "r²SCAN single point with force-theorem magnetic anisotropy, continued from the converged state (10 atoms, 216 k-points, 1,728-point k-mesh for the non-self-consistent bands, spin-polarised): 7.1 min on 4 vCPUs (Intel Xeon).", "Together these used 31 vCPU-minutes."]}}